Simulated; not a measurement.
{"formula": "CsMgBr3", "space_group": "P6_3/mmc", "property": "dielectric response", "method": {"name": "r²SCAN perturbation theory for the field, and r²SCAN+rVV10 finite displacements for the vibrations, at 0 K", "program": "dft", "known_error": "In our tests against measurements, in r²SCAN, electronic permittivities of main-group and closed-shell compounds were typically 4% too high (65 crystals), and static ones under 20 were 4% off (85, mostly measured at room temperature)."}, "notes": ["The indices and the reflectance, at normal incidence, hold well below the gap and above the vibrations, and the polarisability is by Clausius and Mossotti's relation. A single permittivity is a mean over directions, and the single index and the reflectance follow from the mean electronic permittivity. The principal indices are listed lowest first, and the birefringence is their spread.", "Tensors have x along a and y in the plane of a and b, and a Born tensor is that of the atom at its site's listed position, with a row for each direction of the field.", "The listed frequencies are harmonic, at Γ and transverse, with each degenerate set given once. Stability away from Γ wasn't calculated.", "The remaining notes are on the crystal's structure and ground state.", "The gap of a halide in r²SCAN+rVV10 is typically 25 to 35% too narrow, by our tests."], "caution": "The crystal's structure or ground state is in some doubt; see the notes after the results.", "structure": {"cell": {"a": 7.551, "c": 6.447}, "sites": [["Cs", "2c", "1/3", "2/3", 0.25], ["Mg", "2a", 0, 0, 0], ["Br", "6h", 0.8379, 0.6758, 0.25]], "relaxed_in": "r²SCAN+rVV10", "starting_structure": "a calculated one from the Materials Project"}, "values": {"static_permittivity": 6.84, "electronic_permittivity": 3.01, "ionic_permittivity": 3.83, "refractive_index": 1.74, "principal_refractive_indices": [1.731, 1.731, 1.743], "birefringence": 0.011, "reflectance_below_the_gap": 0.072, "electronic_polarisability_Å3_per_formula_unit": 15.2, "static_permittivity_tensor": [[6.01, 0, 0], [0, 6.01, 0], [0, 0, 8.5]], "electronic_permittivity_tensor": [[3.0, 0, 0], [0, 3.0, 0], [0, 0, 3.04]], "born_charges_e": [{"site": "Cs", "mean": 1.37, "tensor": [[1.42, 0, 0], [0, 1.42, 0], [0, 0, 1.28]]}, {"site": "Mg", "mean": 2.03, "tensor": [[1.84, 0, 0], [0, 1.84, 0], [0, 0, 2.4]]}, {"site": "Br", "mean": -1.13, "tensor": [[-0.86, 0, 0], [0, -1.31, 0], [0, 0, -1.23]]}], "infrared_active_frequencies_cm-1": [41, 61, 108, 208, 265], "permittivity_that_each_adds": [1.14, 1.45, 0.06, 0.68, 0.5], "other_optical_frequencies_cm-1": [38, 44, 47, 72, 79, 86, 94, 118, 133, 142, 160, 188, 336], "highest_polar_longitudinal_frequency_cm-1": 298}, "ground_state": {"method": "r²SCAN+rVV10", "program": "dft", "energy_above_hull_meV_per_atom": 0, "magnetic_order": "none"}, "notes_on_the_results": {"notes": ["Of the 3.83 that the ions add to the mean permittivity, 1.45 comes from the vibration at 61 cm⁻¹ (kinetic energy 65% Cs and 32% Br), 1.14 from that at 41 cm⁻¹ (67% Cs and 30% Br) and 0.68 from that at 208 cm⁻¹ (91% Mg). The polar vibrations' mean frequency, weighted by what each adds and taken over inverse squares, is 59 cm⁻¹.", "The lowest optical vibration's kinetic energy is 100% Cs, and the highest one's 97% Mg.", "The structure's symmetry forbids piezoelectricity.", "The remaining notes are on the crystal's structure and ground state.", "Learned potentials relaxed some other structures of this formula and put them higher, and DFT didn't calculate them, so one may still be lower."]}, "run_times": {"this_property": ["r²SCAN+rVV10 finite-difference Γ-point phonons with their ground state (10 atoms, 36 k-points): 19 s on 16 vCPUs (AMD EPYC).", "r²SCAN DFPT permittivity and Born charges with their ground state (10 atoms, 36 k-points, further k-points of its own for the field's response): 32 s on 4 vCPUs (AMD EPYC).", "Together these used 7.2 vCPU-minutes."]}}